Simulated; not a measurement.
{"formula": "BaMg2InGa", "space_group": "I4mm", "property": "surface energy and work function", "of": {"face": "(0 0 1)", "terminations": ["Ba, with Ga at 1.38 Å beneath it as cut", "In, with 2 Mg at 1.79 Å beneath it as cut"]}, "method": {"name": "r²SCAN on a slab", "program": "dft", "known_error": "In our r²SCAN tests, work functions were 0.2 eV too low on average and up to 0.7 (37 faces of 16 crystals), and five elements' mean surface energies within 21% of measurement; compounds' are untested."}, "notes": ["The surface stress is rough: in our test on one face of a metal, it went from 0.8 to 1.9 N/m with the mesh and the thickness.", "The cut breaks 17.4 Ba–In (3.66 Å), 17.4 Ba–Mg (3.96 Å) and 4.3 In–Ga (2.74 Å) bonds per nm², for the two new faces together.", "The slab's two sides differ, so its energy and stress are their means, and any pair of numbers is in the order of the terminations.", "The slab is bare and stoichiometric. A learned potential (PET-OMat) chose its cut and starting positions, from which r²SCAN relaxed it, with its middle held. A reconstruction may have been missed, and no other thickness was tried."], "values": {"mean_surface_energy_J_per_m2": 0.88, "work_function_eV": [2.01, 4.18], "mean_tensile_surface_stress_averaged_over_directions_N_per_m": 0.6, "outer_atoms_move_out_from_slab_middle_A": [{"Ba": -0.16}, {"In": -0.03}]}, "structure": {"cell": {"a": 4.798, "c": 12.089}, "sites": [["Ba", "2a", 0, 0, 0], ["Mg", "4b", 0, 0.5, 0.2392], ["In", "2a", 0, 0, 0.387], ["Ga", "2a", 0, 0, 0.6139]], "relaxed_in": "r²SCAN", "starting_structure": "a calculated one from the Open Quantum Materials Database", "slab": {"atoms": 15, "thickness_A": 18.1, "surface_cell": {"a": 4.8, "b": 4.8, "gamma": 90.0}}}, "ground_state": {"method": "r²SCAN", "program": "dft", "energy_above_hull_meV_per_atom": 3, "magnetic_order": "none"}, "notes_on_the_results": {"notes": ["Another cut of this face gives 0.87 J/m², as the mean of its two sides."]}, "run_times": {"this_property": ["The learned potential PET-OMat, first guess at the structure, which DFT may not use (5 atoms): 11 s on 4 vCPUs (AMD EPYC).", "The learned potential PET-OMat, screening and relaxations of candidate slabs, 3 runs (at most 112 atoms): from 36 s (1 face) to 3.5 min (12 faces) on 16 vCPUs (AMD EPYC), summing to 5.0 min.", "r²SCAN relaxation in a fixed cell, 5 runs (cell with vacuum): from 16 s (15 atoms, 64 k-points, 4 steps) to 82 s (25 atoms, 32 k-points, 4 steps) on 16 vCPUs, summing to 4.7 min.", "r²SCAN single point, 7 runs: from 16 s (15 atoms, 144 k-points, cell with vacuum) to 87 s (40 atoms, 48 k-points, cell with vacuum) on 16 vCPUs (AMD EPYC), summing to 5.5 min.", "r²SCAN single point, 3 runs (5 atoms): from 1.7 min to 3.0 min (both of those: 1,584 k-points) on 4 vCPUs (Intel Xeon), summing to 7.1 min.", "Together these used 4.5 vCPU-hours.", "These runs were for 5 cuts of its faces together."]}}